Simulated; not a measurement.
{"formula": "Sm2Ru3Sn5", "space_group": "I-43m", "property": "electric field gradients and quadrupole couplings", "method": {"name": "r²SCAN", "program": "our DFT code", "known_error": "In our tests on 74 crystals, none a known magnet or with a U, 83 quadrupole couplings lay typically 10% from the measured ones, but small ones can be far off, and in four salts with nearly degenerate d orbitals Fe's Mössbauer splittings were mostly 1.6 to 3 times too large."}, "notes": ["The gradients are for atoms at rest. Vzz is the tensor's principal value of largest size. A coupling is the size of eQVzz/h, for the isotope's tabulated quadrupole moment Q (Stone, IAEA, INDC(NDS)-0833, 2021). A site's number counts its element's sites in the structure's order.", "Spin–orbit coupling is left out, which can move the gradients at and beside Sn. In our tests it moved some heavy elements' by next to nothing, and Bi's in Bi₂Se₃ by over half.", "The gradients are those of the magnetic state, whose order, uneven filling of the orbitals or slight distortion can give a site a gradient or an asymmetry that the structure's symmetry forbids. Where it makes a site's atoms differ, the largest is given. An NQR line leaves out the hyperfine field of that order, which would split it.", "In our tests on five metals of lanthanides with 4f in the core, each relaxed in both codes, our DFT code's and VASP's gradients at atoms other than the lanthanide and Pt differed by up to a quarter, and small ones and their asymmetries by more.", "Any hyperfine field from the 4f moments of Sm is left out.", "The remaining notes are on the crystal's structure and ground state.", "Sm is calculated as trivalent, with its 4f electrons held in the core, so their moment and levels are left out. Its PAW file is pslibrary's, regenerated with an added f projector that was set by agreement with VASP.", "The ground state's values with spin–orbit coupling are our DFT code's without it, plus the changes that VASP finds in r²SCAN, since our DFT code can't add it with our PAW files that hold 4f electrons in the core."], "caution": "Some of these results are doubtful; see the notes after them.", "structure": {"cell": {"a": 9.502}, "sites": [["Sm", "8c", 0.1999, 0.1999, 0.1999], ["Ru", "12e", 0.3497, 0, 0], ["Sn", "8c", 0.3841, 0.3841, 0.3841], ["Sn", "12d", 0.25, 0.5, 0]], "relaxed_in": "r²SCAN", "starting_structure": "a calculated one from the Open Quantum Materials Database"}, "values": {"sites": {"Sm": {"Vzz_1e21_V_per_m2": null}, "Ru": {"Vzz_1e21_V_per_m2": 6.45, "asymmetry": 0.68, "Vzz_axis": "along ⟨110⟩", "isotope": "101Ru", "quadrupole_coupling_size_MHz": 71.8, "highest_NQR_line_MHz": 20.0}, "Sn1": {"Vzz_1e21_V_per_m2": 22.3, "asymmetry": 0.0}, "Sn2": {"Vzz_1e21_V_per_m2": -11.0, "asymmetry": 0.0}}}, "ground_state": {"method": "r²SCAN", "program": "our DFT code", "energy_above_hull_meV_per_atom": 7, "magnetic_order_without_4f_moments": "ferromagnetic", "kind_of_order_is_decided_in_this_method": false}, "notes_on_the_results": {"notes": ["In 10²¹ V/m², Vzz comes out as +1.38 (asymmetry 0.00) at Sm. That isn't given as a value, since the 4f electrons are frozen as a round shell, which leaves out their own gradient.", "By Löwdin's projections, Ru's d orbitals hold 7.58 electrons, and dxy + dx²−y² − (dxz + dyz)/2 − dz² is +0.12, with z along the axis of Vzz. These counts move charge from anions to cations, so they compare only between sites with like neighbours, and to about 0.03 electron. A positive imbalance makes Vzz more positive, but uneven p orbitals, which aren't counted, often outweigh it.", "At Sn1 and Sn2, a coarser mesh of k-points may change the gradient by up to a quarter, or by 0.04 × 10²¹ V/m² where it is small.", "The remaining notes are on the crystal's structure and ground state.", "Learned potentials relaxed some other structures of this formula and put them higher, and DFT didn't calculate them, so one may still be lower.", "The magnetic order is undecided, since the lowest states are too close to rank with confidence. DFT often gives a metal weak moments, outside its 4f shells, that the real one lacks, so this one's may not be real. In the real crystal, ordered 4f spins can induce such weak moments, and set their order."]}, "run_times": {"this_property": ["Our DFT code, r²SCAN single point with electric field gradients, 2 runs (20 atoms, spin-polarised): 68 s (6×6×6 k-mesh) and 2.0 min (8×8×8 k-mesh) on 16 vCPUs (AMD EPYC).", "Our DFT code, r²SCAN single point (20 atoms, 6×6×6 k-mesh, spin-polarised): 80 s on 16 vCPUs (AMD EPYC).", "Together these used 72 vCPU-minutes."]}}